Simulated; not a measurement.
{"formula": "NbCoRhGa", "space_group": "F-43m", "property": "magnetic moments under pressure", "method": {"name": "r²SCAN, from cells of slightly less and more volume with the shape and atoms relaxed, at 0 K", "program": "dft", "known_error": "In our tests of r²SCAN on three strongly magnetic metals, the net moment's fall with pressure was within 12% of the measured one in two of them, but three times too small in YFe₂, and in 29 crystals whose d ln m/d ln V was 1 or more, another meta-GGA found no magnetic order in half, and typically differed by a factor of two in the rest."}, "notes": ["The remaining notes are on the crystal's structure and ground state.", "r²SCAN puts the magnetic metals Cr, Fe and Co too low in energy beside many of their compounds, so one that has been made can seem unstable, most of all where that element is among its competing phases.", "r²SCAN can give a metal moments that are too large, or that the real one lacks, and can choose the wrong order."], "caution": "The crystal's structure or ground state is in some doubt; see the notes after the results.", "structure": {"cell": {"a": 6.1}, "sites": [["Nb", "4a", 0, 0, 0], ["Co", "4c", 0.25, 0.25, 0.25], ["Rh", "4d", 0.75, 0.75, 0.75], ["Ga", "4b", 0.5, 0.5, 0.5]], "relaxed_in": "r²SCAN", "starting_structure": "a calculated one from the Alexandria database"}, "values": {"log_moment_slope_with_log_volume": 0.22, "hydrostatic_bulk_modulus_GPa": 208}, "ground_state": {"method": "r²SCAN", "program": "dft", "energy_above_hull_meV_per_atom": 26, "magnetic_order": "ferromagnetic"}, "notes_on_the_results": {"notes": ["With 2% less and more volume (steps of 0.02 in ln V), and the shape and atoms relaxed, in the same magnetic order, the pressure changes by +4.34 and −3.96 GPa, which is a bulk modulus of 208 GPa.", "The integral of the spin density's size, which is 0.55 μB per atom, changes by −0.44% when squeezed and by +0.45% when stretched, so d ln m/d ln V is 0.22. The net moment doesn't change.", "The remaining notes are on the crystal's structure and ground state.", "The crystal's relaxation moved far from the starting structure.", "The crystal's relaxation began in space group I-4m2 with 4 atoms in the primitive cell, and ended within 0.03 Å of the higher symmetry of space group F-43m."]}, "run_times": {"this_property": ["r²SCAN relaxation in a fixed cell, 3 runs (4 atoms, 16×16×16 k-mesh, spin-polarised, 1 step): 11 to 15 s each on 16 vCPUs (Intel Xeon), summing to 40 s."]}}